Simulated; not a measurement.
{"material": "amorphous Al₀.₈Ta₀.₂O₁.₇ on GaN", "family": "amorphous insulators on GaN and silicon carbide", "design": {"channel": "GaN", "host": "Al", "guest": "Ta", "share": 0.2, "nitrogen": 0}, "what": "one cell of amorphous Al₀.₈Ta₀.₂O₁.₇", "formula": "Al35Ta9O75", "method": "Quenched from the melt with the learned potential PET-MAD, which also gave the vibrations, and relaxed with its cell in r²SCAN (our DFT code). The gap with vibrations is from one snapshot, so its difference from the gap at rest is noisy. A gap is at Γ. It passes over one filled level for every 20 anions, and up to as many empty ones that are spread over fewer than ten atoms. The number of empty levels that are passed over is 2 in r²SCAN, 1 in HSE06, and in dielectric-dependent PBE0 1 at rest and 0 in the snapshot. So those four gaps may not all end on the same level. With no empty level passed over in each, and the same filled ones, the gaps would be 4.16, 5.32, 7.03 and 6.81 eV. Our DFT code is version 0.2.0, and VASP is version 6.6.1, in our patched build r10. PET-MAD gives forces in two ways, as the gradient of its energy and by a quicker direct prediction, which needn't agree with it. This cell was quenched with the gradient, and the glasses in the method's own check against measurements with the direct forces. The optical permittivity is from r²SCAN in VASP.", "check_against_measurements": {"summary": "Barriers for holes were compared with 18 photoemission values from three groups, mostly of simple oxides on GaN. A change of insulator within one group's values was 0.63 eV off, against 1.03 eV for predicting no change, but among the metal oxides alone it was hardly better than predicting no change. Barriers for electrons failed the same check (1.6 eV off, no better than no change), and oxynitrides, the interface's own dipole and the other properties are unchecked.", "properties": {"barrier for holes": {"bar": "missed, with an error in a change of 0.63 eV, where 0.5 was allowed and predicting no change gives 1.03", "least_change_taken_as_resolved": "0.65 eV"}}, "failed": {"barrier for electrons": "an error in a change of 1.63 eV, against a bar of 0.50 and 1.60 for predicting no change"}}, "known_limit": "Against 12 measured cases on GaN and SiC, ten of this method's conduction edges were within about 0.8 eV, as often high as low. MgO's was about 3 eV too low, and that of an oxide of Al and Ti 1.5 eV too high. So a change in the barrier for electrons between insulators was no better than predicting none.", "caveats": ["By our own rule, a cell is partly crystallised if its cations' strongest Bragg peak is over half a perfect crystal's. Glassy ones have 0.15 to 0.4 of it, and some lie between.", "The hybrid's gaps of these glasses can miss those of real films by about 2 eV either way. Silica's is 9.9 eV against a measured 8.9 (Afanas'ev and Stesmans, 2000), and MgO's barriers on GaN are 2.3 eV for holes and 0.1 for electrons, against a measured 1.2 and 2.8 (Supardan and colleagues, 2019)."], "quench_ps": 13.8, "partly_crystallised": false, "density_g_cm3": 4.12, "optical_permittivity_zz": 2.913, "gap_ev": {"r2scan": 4.556, "hse06": 5.404, "dielectric_dependent_pbe0": 7.093, "dielectric_dependent_pbe0_with_vibrations": 6.814}, "cations": {"Al": {"anions_around": 4.4, "median_bond_angstrom": 1.805}, "Ta": {"anions_around": 5.556, "median_bond_angstrom": 1.938}}, "largest_force_left_ev_angstrom": 0.028, "structure_from_learned_potential": {"lattice_angstrom": [[11.542, 0.0, 0.0], [0.0, 11.542, 0.0], [0.0, 0.0, 11.542]], "sites_fractional": [["O", 0.9886, 0.9423, 0.0084], ["Al", 0.0158, 0.5003, 0.1882], ["O", 0.222, 0.355, 0.7461], ["O", 0.1551, 0.7564, 0.0565], ["Al", 0.9525, 0.2836, 0.1986], ["O", 0.0072, 0.2284, 0.3446], ["Al", 0.6934, 0.2144, 0.0571], ["O", 0.8173, 0.205, 0.1895], ["O", 0.143, 0.8909, 0.8252], ["Al", 0.479, 0.5269, 0.5936], ["O", 0.8656, 0.3386, 0.804], ["O", 0.9896, 0.1638, 0.7867], ["O", 0.5834, 0.422, 0.5744], ["O", 0.2962, 0.9248, 0.298], ["O", 0.6052, 0.6729, 0.147], ["O", 0.2094, 0.7032, 0.4167], ["O", 0.1971, 0.1446, 0.2398], ["O", 0.1033, 0.3006, 0.9241], ["Al", 0.3282, 0.3867, 0.4645], ["Al", 0.0857, 0.8075, 0.683], ["O", 0.3641, 0.0592, 0.4918], ["O", 0.5514, 0.6611, 0.6283], ["O", 0.1723, 0.6832, 0.7236], ["O", 0.7172, 0.7668, 0.5139], ["O", 0.0939, 0.3647, 0.1665], ["Al", 0.8005, 0.7132, 0.8892], ["Ta", 0.5211, 0.9947, 0.7117], ["O", 0.967, 0.7372, 0.8893], ["Al", 0.2027, 0.65, 0.1491], ["Al", 0.8433, 0.4704, 0.3739], ["O", 0.6564, 0.3382, 0.971], ["Al", 0.0748, 0.0888, 0.3234], ["O", 0.7753, 0.7949, 0.2862], ["Al", 0.1393, 0.4378, 0.9901], ["Al", 0.4701, 0.2996, 0.2491], ["O", 0.3833, 0.9192, 0.7263], ["O", 0.3386, 0.3448, 0.1777], ["Al", 0.4417, 0.1907, 0.5162], ["O", 0.4307, 0.2954, 0.3947], ["Ta", 0.0758, 0.6151, 0.4514], ["O", 0.4772, 0.5226, 0.0038], ["O", 0.1094, 0.5156, 0.8532], ["O", 0.3556, 0.2992, 0.5875], ["Al", 0.538, 0.6649, 0.0046], ["O", 0.9428, 0.8762, 0.6907], ["Ta", 0.699, 0.824, 0.1538], ["O", 0.4335, 0.3177, 0.8492], ["Al", 0.2385, 0.974, 0.7412], ["O", 0.3761, 0.5311, 0.7094], ["Al", 0.6746, 0.31, 0.5399], ["Al", 0.313, 0.0476, 0.2128], ["O", 0.4375, 0.1293, 0.246], ["O", 0.2411, 0.1313, 0.7517], ["O", 0.4704, 0.1443, 0.6818], ["O", 0.5215, 0.0118, 0.8746], ["Al", 0.5758, 0.0747, 0.2154], ["Al", 0.5849, 0.5833, 0.2776], ["O", 0.0278, 0.7168, 0.5609], ["O", 0.1978, 0.3457, 0.3926], ["O", 0.9772, 0.4467, 0.454], ["O", 0.5524, 0.9193, 0.1776], ["O", 0.0441, 0.2698, 0.61], ["Al", 0.0583, 0.3205, 0.4646], ["Ta", 0.4796, 0.9593, 0.0206], ["O", 0.596, 0.1783, 0.5047], ["O", 0.6337, 0.6882, 0.8908], ["O", 0.752, 0.3388, 0.4039], ["Ta", 0.944, 0.2433, 0.9353], ["O", 0.3395, 0.6276, 0.2277], ["O", 0.7845, 0.2396, 0.6086], ["Al", 0.6426, 0.6281, 0.7504], ["Al", 0.1265, 0.2362, 0.7531], ["Al", 0.77, 0.4236, 0.8938], ["O", 0.5673, 0.9359, 0.5466], ["O", 0.7594, 0.9766, 0.1364], ["O", 0.782, 0.7796, 0.0261], ["O", 0.7716, 0.7142, 0.7327], ["O", 0.6123, 0.2536, 0.2059], ["O", 0.382, 0.5308, 0.4693], ["Al", 0.5472, 0.7729, 0.509], ["Al", 0.7822, 0.696, 0.3976], ["O", 0.6405, 0.4815, 0.8084], ["Al", 0.6656, 0.0415, 0.4802], ["Ta", 0.2155, 0.5291, 0.7147], ["O", 0.9761, 0.009, 0.2452], ["O", 0.8735, 0.3634, 0.014], ["O", 0.2476, 0.5196, 0.0621], ["Ta", 0.7941, 0.8678, 0.6393], ["O", 0.5252, 0.6844, 0.3766], ["O", 0.1891, 0.9026, 0.6126], ["O", 0.8144, 0.1386, 0.9778], ["O", 0.9137, 0.6276, 0.388], ["O", 0.0252, 0.5356, 0.0451], ["O", 0.5075, 0.4613, 0.2321], ["O", 0.5869, 0.0982, 0.0623], ["O", 0.8394, 0.5613, 0.8983], ["Al", 0.5336, 0.4104, 0.902], ["Al", 0.989, 0.5905, 0.9107], ["Al", 0.7248, 0.2263, 0.3069], ["Al", 0.209, 0.2975, 0.2428], ["O", 0.1004, 0.5978, 0.2611], ["O", 0.7164, 0.5628, 0.3528], ["O", 0.6855, 0.9386, 0.7386], ["O", 0.161, 0.5086, 0.5605], ["O", 0.1333, 0.0145, 0.4353], ["O", 0.3914, 0.7996, 0.4853], ["O", 0.6772, 0.0777, 0.3317], ["Al", 0.0778, 0.8316, 0.9514], ["Al", 0.9066, 0.2496, 0.6834], ["O", 0.8948, 0.4263, 0.2371], ["O", 0.3361, 0.01, 0.0647], ["Al", 0.3834, 0.4957, 0.1371], ["Ta", 0.2741, 0.9314, 0.4614], ["Al", 0.3543, 0.2576, 0.7385], ["Al", 0.3611, 0.671, 0.3858], ["O", 0.7967, 0.9904, 0.5304], ["Ta", 0.9077, 0.0366, 0.1037], ["O", 0.0033, 0.1794, 0.0871], ["O", 0.4655, 0.8002, 0.999]]}, "structure_after_r2scan": {"lattice_angstrom": [[11.532, 0.007, -0.062], [0.007, 11.215, 0.113], [-0.062, 0.113, 11.759]], "sites_fractional": [["O", 0.9969, 0.9486, 0.9945], ["Al", 0.0126, 0.5155, 0.1907], ["O", 0.208, 0.3397, 0.744], ["O", 0.1627, 0.7696, 0.0578], ["Al", 0.9418, 0.2949, 0.1762], ["O", 0.9951, 0.2257, 0.3308], ["Al", 0.7091, 0.2035, 0.0467], ["O", 0.8075, 0.2097, 0.1778], ["O", 0.1504, 0.8844, 0.8193], ["Al", 0.474, 0.5254, 0.5953], ["O", 0.8791, 0.341, 0.8093], ["O", 0.0028, 0.1667, 0.783], ["O", 0.5791, 0.4207, 0.5709], ["O", 0.291, 0.9188, 0.2971], ["O", 0.6029, 0.6718, 0.1503], ["O", 0.2074, 0.7138, 0.4213], ["O", 0.1908, 0.1422, 0.2376], ["O", 0.1178, 0.3031, 0.953], ["Al", 0.3157, 0.3871, 0.4677], ["Al", 0.0831, 0.807, 0.6795], ["O", 0.3604, 0.056, 0.4919], ["O", 0.5499, 0.6603, 0.6337], ["O", 0.162, 0.6763, 0.7204], ["O", 0.7225, 0.7635, 0.519], ["O", 0.0897, 0.3747, 0.1675], ["Al", 0.8006, 0.7155, 0.895], ["Ta", 0.5286, 0.9935, 0.7172], ["O", 0.9678, 0.7411, 0.8892], ["Al", 0.2077, 0.6626, 0.1544], ["Al", 0.8421, 0.4708, 0.3692], ["O", 0.6642, 0.3342, 0.9715], ["Al", 0.0668, 0.0833, 0.3151], ["O", 0.7654, 0.806, 0.2916], ["Al", 0.1421, 0.4465, 0.0071], ["Al", 0.4628, 0.2996, 0.2598], ["O", 0.3967, 0.9033, 0.7272], ["O", 0.3334, 0.3478, 0.1839], ["Al", 0.4392, 0.1897, 0.5194], ["O", 0.4181, 0.2946, 0.4002], ["Ta", 0.0741, 0.6193, 0.4508], ["O", 0.4802, 0.5176, 0.0077], ["O", 0.113, 0.5131, 0.8623], ["O", 0.3479, 0.2979, 0.5902], ["Al", 0.5414, 0.6634, 0.0072], ["O", 0.9453, 0.8824, 0.6904], ["Ta", 0.6973, 0.8255, 0.1543], ["O", 0.4335, 0.3142, 0.8488], ["Al", 0.2526, 0.9571, 0.7352], ["O", 0.3692, 0.5252, 0.7079], ["Al", 0.6737, 0.3102, 0.5363], ["Al", 0.3076, 0.0447, 0.2107], ["O", 0.4303, 0.1272, 0.247], ["O", 0.2498, 0.1171, 0.7368], ["O", 0.4735, 0.1449, 0.6791], ["O", 0.5206, 0.0195, 0.8751], ["Al", 0.5723, 0.0842, 0.2171], ["Al", 0.5831, 0.5867, 0.2834], ["O", 0.0208, 0.7193, 0.5577], ["O", 0.1884, 0.3434, 0.3906], ["O", 0.9741, 0.4468, 0.4495], ["O", 0.5522, 0.9235, 0.1755], ["O", 0.0352, 0.2535, 0.5914], ["Al", 0.0464, 0.3116, 0.4496], ["Ta", 0.4785, 0.968, 0.0222], ["O", 0.5942, 0.1771, 0.5005], ["O", 0.6345, 0.6886, 0.8933], ["O", 0.7571, 0.3338, 0.404], ["Ta", 0.969, 0.2427, 0.9333], ["O", 0.3416, 0.636, 0.2348], ["O", 0.7784, 0.2494, 0.6218], ["Al", 0.6424, 0.6284, 0.7548], ["Al", 0.1303, 0.2115, 0.7094], ["Al", 0.7754, 0.4192, 0.895], ["O", 0.5713, 0.9324, 0.5516], ["O", 0.759, 0.979, 0.1233], ["O", 0.7854, 0.7706, 0.0348], ["O", 0.7715, 0.7163, 0.7387], ["O", 0.6026, 0.2523, 0.2239], ["O", 0.3764, 0.5327, 0.4726], ["Al", 0.5475, 0.7725, 0.5139], ["Al", 0.7831, 0.7014, 0.3992], ["O", 0.6417, 0.4775, 0.8104], ["Al", 0.6636, 0.0384, 0.4767], ["Ta", 0.2091, 0.5202, 0.7168], ["O", 0.9766, 0.9916, 0.2379], ["O", 0.8889, 0.3588, 0.0172], ["O", 0.2519, 0.5327, 0.0691], ["Ta", 0.7961, 0.8696, 0.6406], ["O", 0.5268, 0.6874, 0.3821], ["O", 0.1922, 0.8967, 0.6099], ["O", 0.8274, 0.1357, 0.9693], ["O", 0.9162, 0.636, 0.3794], ["O", 0.0274, 0.5515, 0.0499], ["O", 0.5042, 0.4636, 0.2404], ["O", 0.5861, 0.1074, 0.0638], ["O", 0.8412, 0.5601, 0.9015], ["Al", 0.5361, 0.4053, 0.9053], ["Al", 0.9905, 0.5903, 0.9116], ["Al", 0.727, 0.2244, 0.3038], ["Al", 0.2022, 0.2989, 0.2432], ["O", 0.1055, 0.6059, 0.2634], ["O", 0.7166, 0.5651, 0.3554], ["O", 0.6928, 0.9452, 0.7418], ["O", 0.158, 0.5064, 0.5615], ["O", 0.1264, 0.0139, 0.4319], ["O", 0.3921, 0.7995, 0.4883], ["O", 0.6798, 0.0704, 0.3301], ["Al", 0.0846, 0.8329, 0.946], ["Al", 0.9063, 0.2521, 0.6867], ["O", 0.8893, 0.4372, 0.2315], ["O", 0.3332, 0.0136, 0.0644], ["Al", 0.3845, 0.4997, 0.1436], ["Ta", 0.2682, 0.9272, 0.4575], ["Al", 0.3542, 0.2541, 0.7392], ["Al", 0.361, 0.6752, 0.3886], ["O", 0.7971, 0.996, 0.5321], ["Ta", 0.9132, 0.029, 0.0963], ["O", 0.0052, 0.1751, 0.0919], ["O", 0.4716, 0.8042, 0.0012]]}, "run_times": ["r²SCAN and HSE06 on the channel's crystal in our DFT code (4 atoms): 11 s on 16 vCPUs (Intel Xeon).", "melt and quench of the insulator on the channel with PET-MAD, 10 runs (301 atoms): 743 to 2,340 s each on 16 vCPUs (AMD EPYC, Intel Xeon).", "r²SCAN relaxation of the stack in our DFT code, 10 runs (391 atoms): 323 to 954 s each on 16 vCPUs (AMD EPYC, Intel Xeon).", "melt, quench and vibrations of the glass with PET-MAD, on its energy's gradient, 6 runs (119 atoms): 4,141 to 4,448 s each on 4 vCPUs (AMD EPYC).", "r²SCAN relaxation of the glass in our DFT code, 6 runs (119 atoms): 109 to 292 s each on 16 vCPUs (AMD EPYC).", "levels of the glass in our DFT code, once with HSE06 and twice with dielectric-dependent PBE0, 6 runs (119 atoms): 168 to 453 s each on 16 vCPUs (AMD EPYC, Intel Xeon)."]}